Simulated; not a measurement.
{"formula": "Na4OI2", "space_group": "I4/mmm", "property": "phonon spectrum", "method": {"name": "harmonic phonons by finite displacements in r²SCAN", "program": "The DFT code for the forces and phonopy 4.13 for the interpolation, with our own scripts for the force constants and sums", "known_error": "In our tests of r²SCAN on insulators without moments, the highest optical frequency at Γ, without any longitudinal shift, was typically 1.3% from the measured one (91 crystals) and the entropy at 298 K 1.2% (62), with nine in ten within about 6 and 4%, but one soft polar mode was 30% too low."}, "notes": ["The force constants are from frozen waves at 10 distinct wavevectors, on a superlattice that is at least 13 Å across.", "The LO–TO splitting is from Born charges and ε∞ found by perturbation theory with r²SCAN.", "The optical frequencies at Γ are without the shift of the longitudinal modes.", "The sums over the modes are given whether or not the crystal survives to each temperature, and leave out anharmonicity and thermal expansion.", "An instability between the calculated wavevectors could be missed, as could a weak one to a uniform strain.", "The Debye temperature is that of a Debye spectrum with the same mean frequency, and can lie far from the usual one, which rests on the sound waves.", "The dispersion's lines are in the reciprocal axes of the conventional cell, and run from Γ up to the wave that doubles the primitive cell. A point with * is interpolated, which is least sure for the lowest branches, and can make a real mode imaginary. At ζ = 0 the longitudinal modes have their shift for that direction.", "Wavevectors q are in the reciprocal axes of the conventional cell.", "The values leave out spin–orbit coupling.", "The remaining notes are on the crystal's structure and ground state.", "The gap in r²SCAN is typically 20 to 30% too narrow, by our tests."], "structure": {"cell": {"a": 4.642, "c": 15.936}, "sites": [["Na", "4c", 0, 0.5, 0], ["Na", "4e", 0, 0, 0.142], ["O", "2a", 0, 0, 0], ["I", "4e", 0, 0, 0.348]], "relaxed_in": "r²SCAN", "starting_structure": "a measured one from the Crystallography Open Database"}, "values": {"has_imaginary_modes": false, "highest_frequency_cm-1": 424, "optical_frequencies_at_gamma_cm-1": [55, 55, 75, 96, 96, 97, 123, 123, 130, 130, 136, 209, 209, 214, 220, 332, 332, 380], "highest_longitudinal_frequency_at_gamma_cm-1": 424, "frequencies_at_zone_boundary_cm-1": {"q = (0, 0, 1)": [28, 28, 47, 47, 58, 65, 98, 98, 103, 124, 124, 129, 129, 136, 208, 208, 218, 227, 332, 332, 422], "q = (1/2, 0, 1/2)": [57, 57, 58, 59, 64, 76, 97, 101, 107, 129, 133, 140, 159, 187, 189, 192, 209, 264, 331, 350, 366], "q = (1/2, 1/2, 0)": [58, 60, 61, 65, 67, 69, 85, 96, 98, 130, 132, 151, 172, 172, 191, 206, 210, 290, 319, 319, 367]}, "dispersion_cm-1": {"(ζ, 0, 0)": {"ζ = 0": [0, 0, 0, 55, 55, 75, 96, 97, 109, 123, 130, 130, 133, 136, 209, 214, 220, 228, 331, 374, 380], "ζ = 1/4*": [32, 38, 55, 58, 59, 69, 99, 100, 115, 127, 129, 129, 145, 160, 199, 202, 216, 246, 331, 364, 371], "ζ = 1/2": [57, 57, 57, 60, 64, 76, 97, 101, 107, 129, 133, 140, 159, 184, 189, 198, 207, 264, 331, 351, 365], "ζ = 3/4*": [44, 45, 51, 52, 68, 69, 91, 101, 120, 125, 128, 130, 130, 169, 200, 210, 212, 235, 331, 351, 388], "ζ = 1": [28, 28, 47, 47, 58, 65, 98, 98, 103, 124, 124, 129, 129, 136, 208, 208, 218, 227, 332, 332, 422]}, "(ζ, ζ, 0)": {"ζ = 0": [0, 0, 0, 55, 55, 75, 96, 97, 109, 123, 130, 130, 133, 136, 209, 214, 220, 228, 331, 374, 380], "ζ = 1/8*": [22, 26, 44, 56, 58, 72, 98, 101, 118, 122, 125, 133, 134, 149, 207, 208, 218, 238, 329, 369, 375], "ζ = 1/4": [45, 45, 60, 63, 65, 70, 97, 106, 107, 121, 132, 139, 161, 162, 198, 207, 208, 253, 324, 355, 367], "ζ = 3/8*": [55, 56, 64, 64, 68, 72, 93, 95, 100, 127, 132, 144, 170, 188, 192, 195, 210, 273, 320, 335, 366], "ζ = 1/2": [58, 60, 61, 65, 67, 69, 85, 96, 98, 130, 132, 151, 172, 172, 191, 206, 210, 290, 319, 319, 367]}, "(0, 0, ζ)": {"ζ = 0": [0, 0, 0, 55, 55, 75, 96, 96, 123, 123, 124, 130, 130, 136, 209, 209, 214, 222, 331, 331, 424], "ζ = 1/4*": [9, 9, 17, 54, 54, 75, 97, 97, 121, 123, 123, 130, 130, 136, 209, 209, 215, 222, 331, 331, 424], "ζ = 1/2": [18, 18, 34, 52, 52, 73, 97, 97, 115, 124, 124, 130, 130, 136, 209, 209, 216, 224, 331, 331, 423], "ζ = 3/4*": [25, 25, 49, 49, 49, 69, 97, 97, 107, 124, 124, 129, 129, 136, 209, 209, 218, 226, 332, 332, 423], "ζ = 1": [28, 28, 47, 47, 58, 65, 98, 98, 103, 124, 124, 129, 129, 136, 208, 208, 218, 227, 332, 332, 422]}}, "density_of_states": {"bin_width_cm-1": 25, "percent_of_modes": [0, 4, 24, 7, 11, 12, 5, 8, 9, 1, 3, 0, 1, 6, 5, 1, 0]}, "mean_frequency_cm-1": 156, "mean_frequency_by_element_cm-1": {"Na": 164, "O": 312, "I": 63}, "debye_temperature_of_the_mean_frequency_K": 300, "widest_gap_cm-1": 29, "branch_groups": [{"branches": 6, "range_cm-1": [0, 76], "kinetic_energy_percent": {"I": 93}}, {"branches": 12, "range_cm-1": [85, 290], "kinetic_energy_percent": {"Na": 92}}, {"branches": 3, "range_cm-1": [319, 424], "kinetic_energy_percent": {"O": 79, "Na": 20}}], "zero_point_energy_meV_per_atom": 29.1, "vibrational_free_energy_meV_per_atom": {"50 K": 28, "100 K": 23, "200 K": 0, "298 K": -34, "600 K": -182, "1000 K": -436}, "vibrational_entropy_J_per_K_mol_atoms": {"50 K": 5.8, "100 K": 15.0, "200 K": 28.6, "298 K": 37.7, "600 K": 54.6, "1000 K": 67.2}, "isochoric_heat_capacity_J_per_K_mol_atoms": {"50 K": 9.6, "100 K": 16.8, "200 K": 21.9, "298 K": 23.4, "600 K": 24.5, "1000 K": 24.8}, "isochoric_specific_heat_at_298_K_J_per_g_K": 0.454, "mean_on_site_force_constant_N_per_m": {"Na": 42, "O": 98, "I": 32}, "rms_displacement_along_one_axis_at_298_K_Å": {"Na": 0.148, "O": 0.113, "I": 0.137}, "rms_displacement_along_one_axis_at_0_K_Å": {"Na": 0.073, "O": 0.064, "I": 0.048}, "rms_displacement_by_axis_at_298_K_Å": {"Na": {"c": 0.149, "perpendicular to c": 0.148}, "O": {"c": 0.122, "perpendicular to c": 0.109}, "I": {"c": 0.139, "perpendicular to c": 0.137}}}, "ground_state": {"method": "r²SCAN", "program": "dft", "energy_above_hull_meV_per_atom": 0, "magnetic_order": "none"}, "notes_on_the_results": {"notes": ["The zone's boundary is listed only where a wave doubles the cell. The softest mode there has 67% of its kinetic energy on I and 28% on Na, and moves the atoms mostly perpendicular to c."]}, "run_times": {"this_property": ["r²SCAN single point, 9 runs (7 atoms, 128 k-points): 8 to 25 s each on 4 vCPUs (AMD EPYC), summing to 2.5 min.", "r²SCAN single point, 40 runs: from 9 s (14 atoms, 64 k-points) to 31 s (28 atoms, 32 k-points) on 16 vCPUs (AMD EPYC), summing to 12 min.", "r²SCAN DFPT permittivity and Born charges with their ground state (7 atoms, 75 k-points, further k-points of its own for the field's response): 19 s on 4 vCPUs (AMD EPYC).", "phonopy, phonon spectrum and thermal properties from given force constants (7 atoms): 3 s on 4 vCPUs (AMD EPYC).", "phonopy, phonon density of states from given force constants (7 atoms): 2 s on 4 vCPUs (AMD EPYC).", "phonopy, phonon dispersion from given force constants (7 atoms): 2 s on 4 vCPUs (AMD EPYC).", "Together these used 3.3 vCPU-hours."]}}